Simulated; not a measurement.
{"formula": "AgCl", "space_group": "Fm-3m", "property": "surface energy and band edges", "of": {"face": "(3 1 1)", "termination": "half a plane of Ag, with Cl at 0.84 Å beneath it as cut"}, "method": {"name": "r²SCAN on a slab, with HSE06 for the band edges that are marked so", "program": "our DFT code", "known_error": "In our tests on ten faces, ionisation energies were on average 0.4 eV off in HSE06 and 0.8 in r²SCAN, and up to 1.1 and 1.7 too low (MgO), and seven faces' affinities 0.3 and 0.4 eV off on average, and up to 0.9 and 1.2; the surface energy is untested."}, "notes": ["The cut leaves half of one plane on each side, and a face that ends in a whole plane can have very different values.", "The cut breaks 19.6 Ag–Cl (2.77 Å) bonds per nm², for the two new faces together.", "The slab is bare and stoichiometric. A learned potential (PET-OMat) chose its cut and starting positions, from which r²SCAN relaxed it, with its middle held. A reconstruction may have been missed.", "The remaining notes are on the crystal's structure and ground state.", "r²SCAN puts Cu's and Ag's filled d levels too high, so such a compound's gap is typically 1 to 2 eV too narrow, and can close."], "caution": "Some of these results are doubtful; see the notes after them.", "values": {"surface_energy_J_per_m2": 0.28, "ionisation_energy_eV": 6.39, "electron_affinity_eV": 4.91, "ionisation_energy_hse06_eV": 7.09, "electron_affinity_hse06_eV": 4.68, "gap_at_face_eV": 1.48, "tensile_surface_stress_averaged_over_directions_N_per_m": 0.0, "outer_atoms_move_out_from_slab_middle_A": {"Ag": -1.03}}, "measured": ["Measured on AgCl (Fm-3m): electron affinity 3 eV.", "Measured on AgCl (Fm-3m): ionisation energy 6 eV (photoemission threshold).", "Measured on AgCl (Fm-3m): ionisation energy 7.55 eV (UPS)."], "structure": {"cell": {"a": 5.546}, "sites": [["Ag", "4a", 0, 0, 0], ["Cl", "4b", 0.5, 0.5, 0.5]], "relaxed_in": "r²SCAN", "starting_structure": "a measured one from the Crystallography Open Database", "slab": {"atoms": 48, "thickness_A": 20.1, "surface_cell": {"a": 6.79, "b": 7.84, "gamma": 73.2}}}, "ground_state": {"method": "r²SCAN", "program": "our DFT code", "energy_above_hull_meV_per_atom": 0, "magnetic_order": "none"}, "notes_on_the_results": {"notes": ["Relaxing forms new Ag–Ag bonds of 2.81 Å.", "It moves Ag atoms by up to 1.3 Å, so the values are of a face that has rearranged, and may no longer end as it was cut.", "Another cut of this face gives 0.28 J/m².", "The remaining notes are on the crystal's structure and ground state.", "Only estimates put some other structures of this formula higher, so one may still be lower. They rest partly on a stored DFT result in VASP's r²SCAN+rVV10, shifted by a fit to the scale of our DFT code's r²SCAN, and partly on structures that a learned potential relaxed, and DFT didn't."]}, "run_times": {"this_property": ["The learned potential PET-OMat, first guess at the structure, which DFT may not use (2 atoms): 10 s on 4 vCPUs (AMD EPYC).", "The learned potential PET-OMat, screening and relaxations of candidate slabs, 3 runs (at most 128 atoms): from 81 s (1 face) to 3.4 min (7 faces) on 16 vCPUs (AMD EPYC), summing to 6.4 min.", "Our DFT code, r²SCAN relaxation in a fixed cell (24 atoms, 15 k-points, cell with vacuum, 9 steps): 50 s on 16 vCPUs (Intel Xeon).", "Our DFT code, r²SCAN single point (24 atoms, 18 k-points, cell with vacuum): 3 s on one H100 GPU.", "Our DFT code, r²SCAN single point, 3 runs: from 5 s (2 atoms, 312 k-points) to 6 s (4 atoms, 162 k-points) on 4 vCPUs (Intel Xeon), summing to 16 s.", "Our DFT code, r²SCAN relaxation in a fixed cell, 7 runs (cell with vacuum): from 22 s (22 atoms, 15 k-points, 2 steps) to 64 s (48 atoms, 9 k-points, 5 steps) on 16 vCPUs, summing to 5.1 min.", "Our DFT code, r²SCAN single point, 6 runs (cell with vacuum): from 19 s (22 atoms, 24 k-points) to 50 s (36 atoms, 9 k-points) on 16 vCPUs (Intel Xeon), summing to 3.0 min.", "Our DFT code, r²SCAN single point, 5 runs (cell with vacuum): from 14 s (24 atoms, 8 k-points) to 47 s (36 atoms, 4 k-points) on 4 vCPUs (Intel Xeon), summing to 2.3 min.", "Our DFT code, r²SCAN single point with band energies, 4 runs (cell with vacuum): from 45 s to 93 s (both of those: 48 atoms, 9 k-points, bands at 20 k-points) on 16 vCPUs, summing to 4.3 min.", "Our DFT code, r²SCAN single point with band energies, 2 runs (2 atoms, bands at 1 k-point): 4 s (7×7×7 k-mesh) and 4 s (6×6×6 k-mesh) on 4 vCPUs (Intel Xeon).", "Our DFT code, HSE06 single point with band energies (2 atoms, 7×7×7 k-mesh, bands at 2 k-points): 15 s on 16 vCPUs (Intel Xeon).", "Our DFT code, HSE06 single point, 4 runs (cell with vacuum): from 25 s (16 atoms, 12 k-points) to 1.9 min (36 atoms, 4 k-points) on 16 vCPUs, summing to 5.7 min.", "Together these used 7.0 vCPU-hours and 3 s of an H100.", "These runs were for 4 cuts of its faces together."]}}